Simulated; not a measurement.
{"formula": "Y3Fe5O12", "space_group": "Ia-3d", "property": "refractive index and optical absorption", "method": {"name": "r²SCAN+U by independent particles, moved to HSE06's gap, without excitons, local fields, phonons or spin–orbit coupling", "program": "dft", "known_error": "We have no test on magnets, and in our tests on 54 other crystals with direct gaps over 1.2 eV, it missed the refractive index measured below the gap by 3% on average."}, "notes": ["In a magnet one shift for all transitions is crude, and those within an ion's own shell, which colour many such crystals, are missing.", "The onsets share the error of HSE06's gap. In our tests on 44 magnetic insulators of 3d metals, HSE06 missed the measured gap, mostly an edge of absorption, by 0.7 eV on average, and was usually too wide.", "The remaining notes are on the crystal's structure and ground state.", "In our tests on oxides, the gap in r²SCAN with a U missed measured ones by 0.5 eV on average, and was about as often too wide as too narrow.", "r²SCAN+U can choose the wrong magnetic order, or give one to a crystal that really has none."], "structure": {"cell": {"a": 12.393}, "sites": [["Y", "24c", 0.125, 0, 0.25], ["Fe", "16a", 0, 0, 0], ["Fe", "24d", 0.375, 0, 0.25], ["O", "96h", 0.0268, 0.0569, 0.6507]], "relaxed_in": "r²SCAN+U (U = 2.5 eV on Fe)", "starting_structure": "a measured one from the Crystallography Open Database"}, "values": {"refractive_index_at_long_wavelengths": 2.09, "electronic_permittivity": 4.37, "refractive_index_at_589_nm": 2.16, "abbe_number": 20, "onset_of_direct_absorption_at_1_per_μm_eV": 3.88, "onset_above_band_gap_eV": 0.65, "onset_of_direct_absorption_at_10_per_μm_eV": 4.14, "direct_absorption_at_589_nm_per_μm": 0, "efficiency_of_an_ideal_solar_cell_0.5_μm_thick_by_direct_absorption_percent": 0.1}, "measured": ["The measured refractive index is 2.168, for light of 3.0 μm, by minimum deviation, on a single crystal (Johnson and Walton, British Journal of Applied Physics, 1965).", "An index that is measured with visible or near-infrared light lies above its long-wavelength limit, and the more so the nearer the light is to the gap.", "Measured: electronic permittivity 5 (garnet, approximate value).", "Measured: electronic permittivity 4.84 (garnet).", "Measured: refractive index 2.22 (single crystal, at 1153 nm).", "Measured: refractive index 2.19 (garnet, single crystal, at 1550 nm)."], "ground_state": {"method": "r²SCAN+U", "program": "dft", "energy_above_hull_meV_per_atom": 0, "magnetic_order": "ferrimagnetic"}, "notes_on_the_results": {"notes": ["Every transition is moved up by 1.00 eV, which makes the least direct gap 3.35 eV, as in HSE06. The band gap in HSE06 is 3.24 eV, and without a phonon or the flip of a spin nothing is absorbed between the two.", "The transition across r²SCAN+U's least direct gap, at Γ, is forbidden or nearly so: its Kane energy 2|p|²/m is under 0.01 eV. The first transition at that point whose mean Kane energy is 1 eV or more lies 0.54 eV higher.", "Direct absorption that is under 1 per μm, but can still matter in a thick piece, begins at the least direct gap of 3.35 eV.", "Up to 10 eV, the mean ε₂, smoothed by 0.1 eV, has peaks of 4.6 at 5.4 eV and 4.1 at 6.4 eV."]}, "run_times": {"this_property": ["HSE06 single point (80 atoms, 2×2×2 k-mesh, spin-polarised): 61 s on 32 vCPUs (AMD EPYC).", "r²SCAN+U single point with independent-particle optics (80 atoms, 4×4×4 k-mesh, 754 bands, k·p interpolation between the k-points, spin-polarised): 4.5 min on 16 vCPUs (AMD EPYC).", "r²SCAN+U single point with independent-particle optics (80 atoms, 4×4×4 k-mesh, 1 k-point for the optics, 268 empty bands, spin-polarised): 4.3 min on 16 vCPUs (AMD EPYC).", "Together these used 2.9 vCPU-hours."]}}